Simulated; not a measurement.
{"formula": "MoCrPd6", "space_group": "P4/mmm", "property": "plasma frequency and Fermi velocity", "method": {"name": "r²SCAN", "program": "The DFT code and BoltzTraP2 26.3.1", "known_error": "In our tests on 28 metals, its plasma frequencies missed the measured ones by 13% in the median and were mostly too high, most of all in the magnets Fe and FeSn, at 1.7 and 2.6 times the measured."}, "notes": ["BoltzTraP2 interpolated the bands from 1443 irreducible k-points. The sums over the Fermi surface are at 300 K, without spin–orbit coupling. The plasma frequency is Drude's, unscreened. All electrons are taken to have one mean free path λ, which isn't calculated. Correlations that make electrons heavier are left out.", "These are the figures of the magnetic order that is given, and can change much with that order.", "The remaining notes are on the crystal's structure and ground state.", "r²SCAN puts the magnetic metals Cr, Fe and Co too low in energy beside many of their compounds, so one that has been made can seem unstable, most of all where that element is among its competing phases.", "r²SCAN can give a metal moments that are too large, or that the real one lacks, and can choose the wrong order."], "structure": {"cell": {"a": 3.897, "c": 7.825}, "sites": [["Mo", "1a", 0, 0, 0], ["Cr", "1b", 0, 0, 0.5], ["Pd", "1c", 0.5, 0.5, 0], ["Pd", "1d", 0.5, 0.5, 0.5], ["Pd", "4i", 0, 0.5, 0.2439]], "relaxed_in": "r²SCAN", "starting_structure": "a calculated one from the Alexandria database"}, "values": {"plasma_frequency_eV": 3.31, "rms_fermi_velocity_1e5_m_per_s": 4.13, "resistivity_times_mean_free_path_1e-16_ohm_m2": 19.8, "lowest_plasma_frequency_eV": 2.04, "highest_plasma_frequency_eV": 3.79, "resistivity_times_mean_free_path_along_best_axis_1e-16_ohm_m2": 15.1, "resistivity_times_mean_free_path_along_worst_axis_1e-16_ohm_m2": 50.9}, "ground_state": {"method": "r²SCAN", "program": "dft", "energy_above_hull_meV_per_atom": 21, "magnetic_order": "antiferromagnetic"}, "notes_on_the_results": {"notes": ["The plasma frequency is 3.79 eV in the ab plane and 2.04 along c, with a root mean square of 3.31. On their own k-mesh, these sums have 0.37 states per eV and atom at the Fermi level.", "The resistivity times λ is 15.1 × 10⁻¹⁶ Ω m² in the ab plane and 50.9 along c, with a harmonic mean of 19.8."]}, "run_times": {"this_property": ["r²SCAN single point with band energies, 18 runs (16 atoms, 392 k-points, spin-polarised): from 22 s (bands at 100 k-points) to 88 s (bands at 289 k-points) on 16 vCPUs, summing to 16 min.", "BoltzTraP2, band interpolation and Boltzmann transport, 5 runs (16 atoms, 24 bands): from 5 s (40 irreducible k-points) to 21 s (1,443 irreducible k-points) on 4 vCPUs, summing to 46 s.", "Together these used 4.4 vCPU-hours."]}}